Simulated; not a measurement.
{"what": "The least recoil energy that knocks Cu off a surface, as in sputtering and in the ion step of plasma atomic layer etching", "surface": "bare Cu(111), then modified (added H: 4 in the cell, or 6.1 per nm²)", "kick": "It's given to the Cu atom, along the outward normal.", "series": "Other records change the material, its ending, the modifier, its coverage, the kicked atoms or the angle.", "method": "Born–Oppenheimer molecular dynamics in plane-wave PAW DFT, with r²SCAN in VASP, a cutoff of 400 eV and no dipole correction. It has a shifted 2×2 mesh, Gaussian smearing of 0.2 eV, whose free energy it follows, and the PAW files Cu and H.", "search": "The kicked atoms are given one common velocity, and the rest start still, at 0 K. Velocity Verlet moves them on VASP's forces, with no thermostat and a time step that keeps each move under about 0.1 Å. As bonds stretch, the electrons are solved again from spin-polarised starts, and a lower state is taken. A trial near the threshold then goes back to about where that state became the lower. The energy that it still gains is added to the outward motion of the kicked atoms and their ligands. A trial ends once the leading atom has turned back, or has come clear, with whatever it carries, by 2.5 Å more than the covalent radii's sum and at least 4 Å, or by 0.8 Å less once it's over the whole slab and pulled by under 0.2 eV/Å. One that does neither in 1.6 ps or 700 steps, or that nears the slab's next image, counts as not leaving. One that is clear counts as leaving if it has energy to spare. That is its kinetic energy along the normal, less the binding that remains and the numerical drift of the total energy, of which a hot molecule, or one with atoms that weren't kicked, is charged only its rise's share. The binding comes from the slab and the fragment calculated apart, each neutral and as it stands. Kicks are tried until one that takes it off and one that doesn't lie within 6%. That assumes that a stronger kick never does less, which can fail where the atom runs into others or can take them with it. Where that seemed likely, a weaker kick was tried too.", "limits": "This is one site and one direction, and counts only the first flight. What leaves is taken to be neutral, and the electrons stay in their lowest state that was found. Their total spin is free to change, which a real flight may be too quick for, and would then cost more. There are no vibrations, which would spread the threshold, and no spin–orbit coupling, which would lower it for a heavy open-shell atom. It isn't the ion energy at which sputtering begins, since an ion passes on only part of its energy, and that has to be turned outwards.", "check_against_measurements": "Three thresholds in r²SCAN were checked against electron-beam damage. A threshold's largest part is the energy to free an atom, which was checked by 24 elements' cohesive energies, without zero-point or spin–orbit terms. In r²SCAN those are a mean of 0.36 eV (6%) off, and the differences between elements 0.51 eV (25%), of which 94% have the right sign. The three thresholds meet the marks that were set beforehand, but those differences miss theirs, of 20%, so a comparison between elemental solids is rough. Cu's own cohesive energy is 3.86 eV, 10.7% over the measured one (Kittel, 2005). Its bonds to other elements weren't checked.", "slab": "Cu₆₀H₄, over 66 Å². The slab was cut from the bulk crystal, with 5 atomic layers. The lowest 2 are held at the bulk's places. The modified layer is the lowest, in r²SCAN+rVV10 in our DFT code, of those that learned potentials proposed after 8,818 trial structures. A plasma leaves a layer that is less ordered, and often thicker. Its lattice is r²SCAN+rVV10's, from our DFT code. Its free atoms were relaxed in r²SCAN in VASP, to a largest force of 0.02 eV/Å.", "threshold_in_r²SCAN": {"eV": 5.18, "between_eV": [5.004, 5.279], "found": "where the spare energy vanishes, by interpolation", "the_Cu_leaves_just_above_it_as": "CuH"}, "the_kicked_atoms": {"about": "In r²SCAN, before the kick. Bonds are judged by distance, up to 1.25 times the covalent radii's sum, but none is counted between a compound's cations, and only one for an H on a non-metal. Bader's charges scatter by about 0.1 e between like atoms.", "kicked_mass_Da": 63.5, "depth_of_the_Cu_under_the_highest_atom_Å": 0.94, "bonds_to_the_rest_Å": {"Cu–Cu": [2.51, 2.51, 2.52, 2.52, 2.54, 2.54, 2.57, 2.6, 2.61], "Cu–H": [1.72, 1.73]}, "in_the_way": "Going straight, a kicked Cu would pass 1.43 Å from H 60. They're 1.72 Å apart at rest, and their covalent radii sum to 1.63. So it probably has to squeeze past, and the threshold may not be a measure of its bonds alone.", "Bader_charges_e": {"the_kicked_Cu": 0.17, "mean_of_the_atoms_that_hold_it": {"Cu": 0.05, "H": -0.27}}}, "frozen_removal_energy": {"about": "The energy to take the kicked atoms far away with every atom frozen, theirs and the slab's, as single points on the r²SCAN structure. The slab and the free atoms are each neutral, and each the lowest that a few starting spins led to. The other methods start from r²SCAN's electronic states, and only rVV10 has long-range dispersion. Nothing relaxes, so it's more than a desorption energy.", "eV": {"r²SCAN": 5.05, "r²SCAN+rVV10": 5.31, "PBEsol": 5.33, "RPBE": 3.85}, "the_methods": "agree that it costs energy", "spread_eV": 1.49, "spread_%_of_r²SCAN's": 29.5, "moments_in_r²SCAN_μB": {"free Cu": 1, "the slab that is left": 0.0}}, "trials_in_r²SCAN": [{"kick_eV": 4.253, "outcome": "the Cu turned back", "after_fs": 177, "steps_calculated": 82, "highest_rise_Å": 2.97, "drift_of_the_total_energy_%_of_the_kick": 2.4}, {"kick_eV": 4.743, "outcome": "the Cu turned back", "after_fs": 211, "steps_calculated": 110, "highest_rise_Å": 3.31, "drift_of_the_total_energy_%_of_the_kick": 2.0}, {"kick_eV": 5.004, "outcome": "CuH comes clear, but would fall back", "after_fs": 267, "steps_calculated": 167, "highest_rise_Å": 4.01, "binding_that_remains_eV": 0.12, "spare_eV": -0.15, "drift_of_the_total_energy_%_of_the_kick": 3.1}, {"kick_eV": 5.279, "outcome": "CuH leaves", "after_fs": 184, "steps_calculated": 109, "highest_rise_Å": 4.02, "kinetic_energy_along_the_normal_eV": 0.28, "binding_that_remains_eV": 0.15, "spare_eV": 0.08, "drift_of_the_total_energy_%_of_the_kick": 2.1}, {"kick_eV": 5.569, "outcome": "CuH leaves", "after_fs": 168, "steps_calculated": 101, "highest_rise_Å": 4.1, "kinetic_energy_along_the_normal_eV": 0.52, "binding_that_remains_eV": 0.14, "spare_eV": 0.32, "drift_of_the_total_energy_%_of_the_kick": 2.2}, {"kick_eV": 5.875, "outcome": "CuH leaves", "after_fs": 161, "steps_calculated": 98, "highest_rise_Å": 4.2, "kinetic_energy_along_the_normal_eV": 0.7, "binding_that_remains_eV": 0.13, "spare_eV": 0.52, "drift_of_the_total_energy_%_of_the_kick": 1.7}, {"kick_eV": 7.367, "outcome": "CuH leaves", "after_fs": 109, "steps_calculated": 63, "highest_rise_Å": 3.94, "kinetic_energy_along_the_normal_eV": 2.2, "binding_that_remains_eV": 0.18, "spare_eV": 1.92, "drift_of_the_total_energy_%_of_the_kick": 2.0}], "the_slowest_flight_that_left": {"about": "In r²SCAN, after the kick of 5.279 eV. The rise, the kinetic energy and the pull are along the normal, for the centre of mass of the kicked atoms with any ligands that hung on them, less any that have broken away. Their moment is that within the PAW spheres, which hold only part of it.", "columns": ["fs", "rise_Å", "kinetic_energy_eV", "the_cell's_potential_energy_eV", "pull_back_eV_per_Å", "moment_μB"], "rows": [[13.99, 0.55, 4.97, 0.28, 0.6, 0.0], [27.19, 1.06, 4.54, 0.76, 1.17, 0.0], [40.39, 1.53, 3.86, 1.46, 1.75, 0.0], [55.79, 2.02, 2.91, 2.35, 1.89, 0.0], [73.39, 2.5, 1.99, 3.29, 2.15, 0.0], [99.79, 3.04, 0.86, 4.31, 1.93, 0.0], [134.28, 3.51, 0.49, 4.69, -1.2, 0.0], [181.59, 4.0, 0.25, 4.66, 1.07, 0.0]], "hardest_pull_eV_per_Å": 2.24, "at_a_rise_of_Å": 2.55, "as_CuH_comes_clear": {"angle_from_the_normal_deg": 16, "kinetic_energy_of_its_sideways_motion_eV": 0.02, "kinetic_energy_of_its_rotation_and_vibration_eV": 0.25, "kinetic_energy_of_the_slab_eV": 0.25, "largest_move_of_an_atom_of_the_slab_Å": 0.2}}, "least_energy_of_a_particle_that_could_give_the_kick": {"about": "By the kinematics of one elastic head-on collision, from the r²SCAN threshold. They hold only for one direct hit from behind the atom, as by an electron that has crossed a thin foil, and aren't thresholds for a plasma's ions.", "an_ion_eV": {"He": 23.3, "Ne": 7.09, "Ar": 5.47, "Kr": 5.28, "Xe": 5.9}, "an_electron_keV": 133.0}, "tests_of_the_method": {"The frozen removal energy in r²SCAN on a shifted 4×4 mesh": {"eV": 5.07, "difference_eV": 0.02, "difference_%": 0.5}}, "structure": {"about": "In Å, with atoms counted from 0.", "cell": [[8.721, 0.0, 0.0], [-4.36, 7.553, 0.0], [0.0, 0.0, 23.2]], "symbols": ["Cu", "Cu", "Cu", "Cu", "Cu", "Cu", "Cu", "Cu", "Cu", "Cu", "Cu", "Cu", "Cu", "Cu", "Cu", "Cu", "Cu", "Cu", "Cu", "Cu", "Cu", "Cu", "Cu", "Cu", "Cu", "Cu", "Cu", "Cu", "Cu", "Cu", "Cu", "Cu", "Cu", "Cu", "Cu", "Cu", "Cu", "Cu", "Cu", "Cu", "Cu", "Cu", "Cu", "Cu", "Cu", "Cu", "Cu", "Cu", "Cu", "Cu", "Cu", "Cu", "Cu", "Cu", "Cu", "Cu", "Cu", "Cu", "Cu", "Cu", "H", "H", "H", "H"], "positions": [[-1.454, 2.518, 2.0], [-1.454, 5.035, 2.0], [-3.634, 6.294, 2.0], [0.727, 1.259, 2.0], [0.727, 3.776, 2.0], [2.907, 0.0, 2.0], [2.907, 2.518, 2.0], [2.907, 5.035, 2.0], [0.727, 6.294, 2.0], [5.087, 1.259, 2.0], [5.087, 3.776, 2.0], [7.267, 0.0, 2.0], [-0.727, 1.259, 4.056], [-0.727, 3.776, 4.056], [-2.907, 5.035, 4.056], [1.454, 0.0, 4.056], [1.454, 2.518, 4.056], [-0.727, 6.294, 4.056], [3.634, 1.259, 4.056], [3.634, 3.776, 4.056], [1.454, 5.035, 4.056], [5.814, 0.0, 4.056], [5.814, 2.518, 4.056], [3.634, 6.294, 4.056], [0.0, -0.005, 6.109], [0.005, 2.517, 6.11], [-2.181, 3.775, 6.109], [-2.185, 6.291, 6.109], [2.178, 1.255, 6.112], [-0.004, 5.025, 6.11], [4.357, 0.004, 6.11], [4.364, 2.512, 6.108], [2.174, 3.777, 6.108], [2.179, 6.292, 6.109], [6.534, 1.251, 6.11], [4.36, 5.035, 6.104], [-3.636, 6.291, 8.218], [0.728, 1.242, 8.177], [-1.453, 2.512, 8.139], [-1.465, 5.035, 8.178], [2.891, -0.007, 8.176], [0.725, 3.774, 8.228], [0.722, 6.291, 8.139], [5.085, 1.256, 8.228], [2.908, 2.519, 8.134], [2.914, 5.04, 8.169], [7.273, -0.01, 8.179], [5.088, 3.785, 8.169], [-2.911, 5.035, 10.344], [1.447, -0.01, 10.348], [-0.739, 1.269, 10.166], [-0.734, 3.776, 10.252], [-0.712, 6.289, 10.165], [1.451, 2.507, 10.253], [1.455, 5.034, 10.248], [5.817, -0.006, 10.252], [3.625, 1.252, 10.253], [3.621, 3.756, 10.163], [3.635, 6.291, 10.344], [5.812, 2.519, 10.248], [0.708, -1.292, 11.288], [2.194, 1.283, 11.212], [2.14, 6.292, 11.206], [-2.163, 3.741, 11.206]], "held_atoms": [0, 1, 2, 3, 4, 5, 6, 7, 8, 9, 10, 11, 12, 13, 14, 15, 16, 17, 18, 19, 20, 21, 22, 23], "kicked_atoms": [48], "direction_of_the_kick": [0, 0, 1], "moves_of_over_0.2_Å_by_the_end_of_the_trial_at_5.279_eV": {"Cu 38": [0.0, 0.01, 0.2], "Cu 48": [0.14, -0.19, 4.02], "H 63": [0.1, 0.21, 2.36]}}, "run_times": ["r²SCAN relaxation in VASP (64 atoms): 1,137 s on 32 vCPUs (Intel Xeon).", "single point in VASP (r²SCAN), 9 runs (62 to 64 atoms): 282 to 1,524 s each on 32 vCPUs (AMD EPYC, Intel Xeon).", "single points of a free atom or molecule in VASP, in several spin states (r²SCAN), 6 runs (1 to 2 atoms): 77 to 124 s each on 16 vCPUs (AMD EPYC, Intel Xeon).", "a leg of a r²SCAN trajectory in VASP, 16 runs (64 atoms): 341 to 5,203 s each on 32 vCPUs (AMD EPYC, Intel Xeon).", "single points in VASP (r²SCAN, r²SCAN+rVV10, PBEsol, RPBE), 2 runs (63 to 64 atoms): 387 to 458 s each on 32 vCPUs (AMD EPYC, Intel Xeon).", "single points of a free atom or molecule in VASP, in several spin states (r²SCAN, r²SCAN+rVV10, PBEsol, RPBE) (1 atoms): 105 s on 16 vCPUs (AMD EPYC).", "r²SCAN single point in VASP, with Bader's charges by critic2 (64 atoms): 364 s on 32 vCPUs (AMD EPYC)."]}